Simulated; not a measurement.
{"formula": "BaCu3Zn2", "space_group": "P6/mmm", "property": "relaxed structure and formation energy", "method": {"name": "r²SCAN", "program": "dft", "known_error": "On alloys and other crystals with few anions or none in our tests, it missed measured formation enthalpies by 0.05 eV per atom and volumes by 1.5% on average. Its competing phases and elements may have used any of our builds. Put on one zero, their energies agreed within 0.13 meV per atom in nine of ten, but about one magnetic run in fifty ended in another state."}, "notes": ["A learned potential took the relaxation's first steps, and DFT finished it. No distortion of lower symmetry was looked for, except any that an order of spins or orbitals brings, so the crystal may be unstable against one.", "The hull is built from a list of measured and predicted phases of these elements, in the same method. Most of those were relaxed by a learned potential and then loosely by DFT, which in a few left the potential's cell as it was.", "In our tests the cohesive energies of 22 transition metals missed by 0.4 eV per atom on average, and a compound carries its elements' errors in proportion.", "The states at the Fermi level are averaged over about 0.1 eV.", "The formation energy is relative to bcc Ba, fcc Cu and hcp Zn."], "values": {"formation_energy_eV_per_atom": -0.058, "energy_above_hull_meV_per_atom": 80, "cohesive_energy_eV_per_atom": 2.83, "band_gap_eV": 0.0, "states_at_fermi_level_per_eV_per_atom": 0.43, "unenhanced_sommerfeld_coefficient_mJ_per_K2_per_mol_of_atoms": 1.02, "density_g_per_cm3": 7.12, "volume_Å3_per_atom": 17.84, "magnetic_order": "none", "dimensions_of_bonding": 3, "is_polar": false, "nearest_neighbours_Å": {"Cu–Zn": 2.54, "Ba–Zn": 3.25}, "neighbours": {"Ba": "6 Zn at 3.25 Å, 12 Cu at 3.42 Å and 2 Ba at 3.90 Å", "Cu": "4 Zn at 2.54 Å, 4 Cu at 2.81 Å and 4 Ba at 3.42 Å", "Zn": "6 Cu at 2.54 Å, 3 Ba at 3.25 Å and 3 Zn at 3.25 Å"}, "lowest_mixture_of_other_formulas": [{"formula": "BaCu2Zn3", "space_group": "Cmcm", "share_of_atoms": 0.5, "formation_energy_eV_per_atom": -0.19, "structure_is_from": "Alexandria"}, {"formula": "BaCu2Zn", "space_group": "R-3m", "share_of_atoms": 0.333, "formation_energy_eV_per_atom": -0.129, "structure_is_from": "Alexandria"}, {"formula": "Cu", "share_of_atoms": 0.167}], "energy_above_that_mixture_meV_per_atom": 80}, "structure": {"cell": {"a": 5.629, "c": 3.902}, "sites": [["Ba", "1a", 0, 0, 0], ["Cu", "3g", 0.5, 0, 0.5], ["Zn", "2c", "1/3", "2/3", 0]], "relaxed_in": "r²SCAN", "before_relaxation": {"source": "a calculated one from the Alexandria database", "space_group": "P6/mmm", "cell": {"a": 5.484, "c": 4.03}, "sites": [["Ba", "1a", 0, 0, 0], ["Cu", "3g", 0.5, 0, 0.5], ["Zn", "2c", "1/3", "2/3", 0]]}}, "notes_on_the_results": {"notes": ["Another structure of this formula, one from Alexandria in space group Cmcm, lies 76 meV per atom below the crystal. That structure has a formation energy of −0.133 eV per atom and 18.2 Å³ per atom, and is listed with 12 atoms in its primitive cell. On its own mesh of k-points, that structure's gap is zero in r²SCAN.", "No lower state came from starting with parallel spins."]}, "run_times": {"relaxation_and_ground_state": ["The learned potential PET-MAD, first guess at the structure, which DFT may not use (6 atoms): 12 s on 4 vCPUs (AMD EPYC).", "r²SCAN single point, 5 runs (6 atoms): from 7 s (96 k-points, spin-polarised) to 17 s (441 k-points, spin-polarised, light settings) on 4 vCPUs (Intel Xeon), summing to 51 s.", "r²SCAN relaxation (6 atoms, 490 k-points, 4 steps): 12 s on 4 vCPUs (Intel Xeon).", "r²SCAN relaxation (6 atoms, 1,053 k-points, 6 steps): 12 s on 16 vCPUs (Intel Xeon).", "r²SCAN single point with band energies (6 atoms, 490 k-points, bands at 185 k-points): 11 s on 4 vCPUs (Intel Xeon).", "Together these used 8.9 vCPU-minutes."]}}